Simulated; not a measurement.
{"formula": "LaSbS3", "space_group": "P2_1/c", "property": "relaxed structure and formation energy", "method": {"name": "r²SCAN+rVV10", "program": "dft", "known_error": "On layered crystals in our tests, it missed measured formation enthalpies by 0.08 eV per atom and volumes by 1.9% on average. Its competing phases and elements may have used any of our builds. Put on one zero, their energies agreed within 0.13 meV per atom in nine of ten, but about one magnetic run in fifty ended in another state."}, "notes": ["A learned potential took the relaxation's first steps, and DFT finished it. No distortion of lower symmetry was looked for, except any that an order of spins or orbitals brings, so the crystal may be unstable against one.", "The values with spin–orbit coupling rest on a further run, with no atom moved. All the others leave it out.", "The hull is built from a list of measured and predicted phases of these elements, in the same method. Most of those were relaxed by a learned potential and then loosely by DFT, which in a few left the potential's cell as it was.", "A label such as S1 counts that element's sites, in the structure's order.", "The formation energy is relative to double hcp La, rhombohedral Sb and orthorhombic S₈.", "The gap in r²SCAN+rVV10 is typically 20 to 30% too narrow, by our tests."], "caution": "Some of these results are doubtful; see the notes after them.", "values": {"formation_energy_eV_per_atom": -1.393, "energy_above_hull_meV_per_atom": 36, "cohesive_energy_eV_per_atom": 4.64, "band_gap_eV": 1.81, "gap_is_direct": false, "least_direct_gap_eV": 1.98, "density_g_per_cm3": 4.61, "volume_Å3_per_atom": 25.69, "magnetic_order": "none", "formation_energy_with_spin_orbit_eV_per_atom": -1.389, "band_gap_with_spin_orbit_eV": 1.79, "least_direct_gap_with_spin_orbit_eV": 1.96, "dimensions_of_bonding": 2, "is_polar": false, "nearest_neighbours_Å": {"Sb–S": 2.41, "La–S": 2.87}, "neighbours": {"La": "8 S (7 at 2.87 to 3.03 and 1 at 3.44 Å)", "Sb": "3 S (1 at 2.41, 1 at 2.45 and 1 at 2.46 Å) [SbS₃ trigonal pyramid]", "S1": "1 Sb at 2.46 Å and 3 La (1 at 2.98, 1 at 2.99 and 1 at 3.02 Å)", "S2": "1 Sb at 2.45 Å and 3 La (1 at 3.00, 1 at 3.03 and 1 at 3.44 Å)", "S3": "1 Sb at 2.41 Å and 2 La at 2.87 and 2.95 Å"}, "shortest_distances_of_other_pairs_Å": {"La–Sb": 3.81}, "lowest_mixture_of_other_formulas": [{"formula": "La2S3", "space_group": "Pnma", "share_of_atoms": 0.5, "formation_energy_eV_per_atom": -2.538, "structure_is_from": "the Materials Project"}, {"formula": "Sb2S3", "space_group": "Pnma", "share_of_atoms": 0.5, "formation_energy_eV_per_atom": -0.319, "structure_is_from": "the Materials Project"}], "energy_above_that_mixture_meV_per_atom": 36}, "structure": {"cell": {"a": 7.323, "b": 7.529, "c": 10.049, "beta": 111.98}, "sites": [["La", "4e", 0.0399, 0.2451, 0.1615], ["Sb", "4e", 0.4113, 0.6477, 0.6923], ["S", "4e", 0.1548, 0.6217, 0.1378], ["S", "4e", 0.2388, 0.052, 0.9913], ["S", "4e", 0.285, 0.5125, 0.858]], "relaxed_in": "r²SCAN+rVV10", "before_relaxation": {"source": "a calculated one from the Alexandria database", "space_group": "P2_1/c", "cell": {"a": 7.803, "b": 7.316, "c": 10.564, "beta": 92.92}, "sites": [["La", "4e", 0.0247, 0.2304, 0.1368], ["Sb", "4e", 0.3673, 0.6824, 0.6172], ["S", "4e", 0.107, 0.6194, 0.1174], ["S", "4e", 0.2349, 0.0272, 0.9532], ["S", "4e", 0.265, 0.5034, 0.7936]]}}, "notes_on_the_results": {"notes": ["The crystal's relaxation moved far from the starting structure.", "Through its 8 S, La shares faces with 2 La, edges with 4 La and 3 Sb, and corners with 2 Sb. Through its 3 S, Sb shares edges with 3 La, and corners with 2 La.", "The strongest bonds, judged by their lengths, form layers, and the shortest contact between those is S–S at 3.37 Å.", "Another structure of this formula, one from Alexandria in space group P2_1/c too but with its atoms arranged differently, lies 24 meV per atom above the crystal.", "No moments survive from a start with parallel spins.", "The band gap is indirect, from the zone-boundary point k = (0.5, 0, 0) to a point near k = (0.42, 0.38, 0.08). The least direct gap lies at a point near k = (0.47, 0, −0.09). Here k is in the reciprocal axes of the conventional cell."]}, "run_times": {"relaxation_and_ground_state": ["The learned potential PET-MAD, first guess at the structure, which DFT may not use (20 atoms): 10 s on 4 vCPUs (Intel Xeon).", "r²SCAN+rVV10 single point, 3 runs (20 atoms): from 11 s (18 k-points) to 35 s (18 k-points, spin-polarised) on 4 vCPUs, summing to 71 s.", "r²SCAN+rVV10 relaxation, 2 runs (20 atoms): 35 s (24 k-points, 2 steps) and 2.1 min (18 k-points, 15 steps) on 4 vCPUs (Intel Xeon).", "r²SCAN+rVV10 single point with band energies, 3 runs (20 atoms, 24 k-points): from 7 s (bands at 24 k-points) to 20 s (bands at 56 k-points) on 16 vCPUs, summing to 40 s.", "r²SCAN+rVV10+SOC single point with band energies (20 atoms, 18 k-points, bands at 16 k-points): 26 s on 16 vCPUs (AMD EPYC).", "Together these used 34 vCPU-minutes."]}}